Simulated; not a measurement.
{"formula": "Th4OsRhTe2", "space_group": "P2/m", "property": "electric field gradients and quadrupole couplings", "method": {"name": "r²SCAN+rVV10", "program": "dft", "known_error": "These runs use's own PAW data, which differ from the ground state's."}, "notes": ["The gradients are for atoms at rest. Vzz is the tensor's principal value of largest size. A coupling is the size of eQVzz/h, for the isotope's tabulated quadrupole moment Q (Stone, IAEA, INDC(NDS)-0833, 2021). A site's number counts its element's sites in the structure's order.", "Spin–orbit coupling is left out, which can move the gradients at and beside Th, Os and Te. In our tests it moved some heavy elements' by next to nothing, and Bi's in Bi₂Se₃ by over half."], "structure": {"cell": {"a": 7.214, "b": 4.174, "c": 8.044, "beta": 107.43}, "sites": [["Th", "2m", 0.2627, 0, 0.8], ["Th", "2n", 0.2295, 0.5, 0.2], ["Os", "1a", 0, 0, 0], ["Rh", "1e", 0.5, 0.5, 0], ["Te", "1f", 0, 0.5, 0.5], ["Te", "1g", 0.5, 0, 0.5]], "relaxed_in": "r²SCAN+rVV10", "starting_structure": "a calculated one from the Alexandria database"}, "values": {"sites": {"Th1": {"Vzz_1e21_V_per_m2": -9.39, "asymmetry": 0.12, "isotope": "229Th", "quadrupole_coupling_size_MHz": 706, "highest_NQR_line_MHz": 211}, "Th2": {"Vzz_1e21_V_per_m2": -9.01, "asymmetry": 0.02, "isotope": "229Th", "quadrupole_coupling_size_MHz": 678, "highest_NQR_line_MHz": 203}, "Os": {"Vzz_1e21_V_per_m2": -14.9, "asymmetry": 0.1, "Vzz_axis": "at 62° to its shortest bond (to Th)", "isotope": "189Os", "quadrupole_coupling_size_MHz": 309, "highest_NQR_line_MHz": 155}, "Rh": {"Vzz_1e21_V_per_m2": -6.78, "asymmetry": 0.03}, "Te1": {"Vzz_1e21_V_per_m2": 4.29, "asymmetry": 0.36}, "Te2": {"Vzz_1e21_V_per_m2": 4.3, "asymmetry": 0.25}}}, "ground_state": {"method": "r²SCAN+rVV10", "program": "dft", "energy_above_hull_meV_per_atom": 0, "magnetic_order": "none"}, "notes_on_the_results": {"notes": ["By Löwdin's projections in the DFT code, Os's d orbitals hold 7.16 electrons, and dxy + dx²−y² − (dxz + dyz)/2 − dz² is −0.02, with z along the axis of Vzz. These counts move charge from anions to cations, so they compare only between sites with like neighbours, and to about 0.03 electron. A positive imbalance makes Vzz more positive, but uneven p orbitals, which aren't counted, often outweigh it.", "At Th1, Th2, Rh, Te1 and Te2, a coarser mesh of k-points may change the gradient by up to a quarter, or by 0.04 × 10²¹ V/m² where it is small.", "We haven't compared a gradient at Th1, Th2 and Os with measurement, so the known error doesn't cover it."]}, "run_times": {"this_property": ["r²SCAN+rVV10 single point with electric field gradients (8 atoms, 1,728 k-points): 1.9 min on 16 vCPUs (Intel Xeon).", "r²SCAN+rVV10 single point with electric field gradients on a coarser k-mesh as a check (8 atoms, 840 k-points): 3.0 min on 4 vCPUs (Intel Xeon).", "r²SCAN+rVV10 single point (8 atoms, 384 k-points): 26 s on 16 vCPUs (Intel Xeon).", "Together these used 50 vCPU-minutes."]}}